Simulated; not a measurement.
{"formula": "Zr2NiGeSi", "space_group": "C2/m", "property": "Bader charges", "method": {"name": "r²SCAN, with Bader's analysis of the density", "program": "our DFT code", "known_error": "In our tests on over 100 crystals, our DFT code's and VASP's mean charges of an element differed by 0.01 e in the median, and by about 0.3 e at most, in perchlorates, where our DFT code's match a calculation with all the electrons."}, "notes": ["Sites are numbered by element in the order of the structure's list, and are given only where an element's atoms differ by 0.05 e or more.", "A Bader charge is not an oxidation state: in a salt it's usually smaller, and in an alloy it also counts how the atoms share the space.", "Our own script averages the atoms' charges, and gives any maximum of the density on a bond between two like atoms of a non-metal or metalloid to those atoms.", "Electrons between the atoms, as in an electride, count as an atom's unless the density has a maximum there."], "structure": {"cell": {"a": 9.855, "b": 3.923, "c": 9.591, "beta": 117.42}, "sites": [["Zr", "4i", 0.0037, 0, 0.1784], ["Zr", "4i", 0.1881, 0, 0.6021], ["Ni", "4i", 0.2884, 0, 0.1593], ["Ge", "4i", 0.3487, 0, 0.9367], ["Si", "4i", 0.4791, 0, 0.6164]], "relaxed_in": "r²SCAN", "starting_structure": "a calculated one, made by putting other elements into a structure from the Materials Project or the Crystallography Open Database and relaxing it with the learned potential PET-OMat"}, "values": {"mean_charges_e": {"Zr": 1.44, "Ni": -0.76, "Ge": -0.75, "Si": -1.37}, "charges_of_unlike_sites_e": {"Zr1": 1.5, "Zr2": 1.39}, "mean_basin_volumes_Å3": {"Zr": 14.8, "Ni": 14.4, "Ge": 17.7, "Si": 20.5}}, "ground_state": {"method": "r²SCAN", "program": "our DFT code", "energy_above_hull_meV_per_atom": 27, "magnetic_order": "none"}, "notes_on_the_results": {"notes": ["The remaining notes are on the crystal's structure and ground state.", "Another structure of this formula, one built by analogy with a form of Lu₂NiGeSi, in space group C2/m too but with its atoms arranged differently, lies 27 meV per atom below the crystal."]}, "run_times": {"this_property": ["Our DFT code, r²SCAN single point with Bader charges (10 atoms, 540 k-points): 20 s on 16 vCPUs (Intel Xeon)."]}}